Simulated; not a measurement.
{"material": "amorphous SiO₂/largely crystalline HfO₂ with an oxide layer of 75% Mo and 25% Gd", "family": "dipole layers between amorphous silica and largely crystalline hafnia", "design": {"dopant": "Mo", "codopant": "Gd", "share": 25}, "added_cations_1e14_per_cm2": {"Gd": 1.81, "Mo": 5.44}, "method": "Learned potentials made this structure. NEP89 quenched the two films, and PET-MAD relaxed them, and then, with every mass set to 25 u, melted the middle of the stack at 5000 K, held it at 3200 K for 4.5 ps, cooled it to 1400 K in 9 ps and then to 100 K, and relaxed it. r²SCAN in VASP at 420 eV (PAW, Γ point, dipole correction) then relaxed it for up to 12 steps, towards 0.12 eV/Å. Atoms tagged 0 stayed where the potentials put them, and those tagged 2 moved as one body. A threshold shift is the vacuum step of a blank, which is the same stack with a layer of HfO₂, less this stack's. The learned potential is poor for open 4f shells, so it melted Y in place of Gd, and only the DFT relaxation tells the two apart. There Gd is trivalent, with its 4f electrons held in the core, so their levels are left out of the gap. Our DFT code has no PAW file of Eu, Gd or Yb with 4f in the core, so VASP calculated these cells. The undoped ones are our DFT code's.", "check_against_measurements": "This method missed its check: for six elements, differences between mean shifts were 0.32 V off, where 0.25 was allowed and predicting no change gives 0.44. That supports a large change's direction, and not its size. The other quantities are unchecked. Measured with Gd alone, in other stacks: about −0.35 V from a cap of unknown dose, though +0.11 V without the gate's silicon overlayer (Caraveo-Frescas et al., Applied Physics Letters, 2012). No measured shift was compared for Mo.", "limits": "There is no silicon channel, gate metal or fixed charge, and the layer was put at the interface by hand. The potentials have no explicit long-range electrostatics. PET-MAD's energies favour large dipoles more than r²SCAN's do, so it probably exaggerates differences between layers. The slab's free faces can set its gap. The melt's height is fixed by an assumed volume for each oxide, which the added thickness mostly repeats.", "note": "This is one small glass. Its step scatters from glass to glass by 0.6 to 1.2 V, depending on the layer, so only the mean of many is a prediction. A state's shares are of its weight inside VASP's PAW spheres, and another division would give other shares.", "zero_of_the_shifts": "The blank only adds HfO₂ to HfO₂, which should shift nothing, yet its vacuum step lies 0.26 ± 0.05 V from that of the stack with no layer, for an unknown cause. So the zero of these shifts is unsure by about that much, and those from the blank were mostly more negative than the measured ones.", "threshold_shift_of_all_cells_V": {"mean": -0.372, "standard_error": 0.076, "cells": 127, "mean_from_the_stack_with_no_layer": -0.111}, "r2SCAN": {"vacuum_step_hafnia_less_silica_eV": -1.397, "slab_gap_eV": 2.402, "highest_filled_state_shares": {"Si": 0.0, "O": 0.89, "Hf": 0.0, "Mo": 0.0, "Gd": 0.1}, "lowest_empty_state_shares": {"Si": 0.0, "O": 0.21, "Hf": 0.07, "Mo": 0.71, "Gd": 0.0}, "threshold_shift_V": -0.143, "largest_force_left_eV_per_angstrom": 1.371, "dopants": {"Gd": {"effective_coordination_number": 3.65, "oxygen_bond_angstrom": 2.18, "share_of_its_oxygens_on_Si": 0.43, "share_of_its_oxygens_on_Hf": 0.0}, "Mo": {"effective_coordination_number": 3.88, "oxygen_bond_angstrom": 1.787, "share_of_its_oxygens_on_Si": 0.08, "share_of_its_oxygens_on_Hf": 0.56}}, "Si_O_Si_bridges": 46, "oxygens_on_one_Si": 4, "O_O_bonds": 0}, "structure_from_the_learned_potentials": {"cell_angstrom": [10.5, 10.5, 31.0], "elements": "Si O Si O O O O Si Si Si O Si Si O O O O O Si O O O Si Si O O Si O O Si Si O Si O O O O O Si O O Si O O O O O Si Si O O O O Si Si O O O O O O Si Si O O O O Si O Si O O O Hf Hf O Hf Hf O Hf Hf O O O O O O O O O Hf Hf Hf O O O O O O O Hf Hf Hf Hf O O O O Hf O O O Hf O O Hf O O O O O Hf O O O O O Hf O O O O Hf O Hf Hf Hf Hf O O O O O Hf Mo O O O Mo O O Mo O Mo O O O O O O O O Mo O Gd O Mo O O O O O Gd", "tags": "11111001000011011001110101010110000100111000010100101100000111001011101122211121121121111122211112121112121211111212221211212212111211111211122111111111111111111111111111111", "positions_angstrom": [[6.376, 6.826, 9.793], [6.869, 9.528, 17.802], [1.624, 4.344, 10.684], [3.214, 1.3, 12.187], [7.057, 0.422, 9.715], [4.228, 0.771, 6.165], [3.615, 0.023, 8.519], [0.168, 6.874, 10.28], [8.544, 1.323, 6.281], [1.654, 8.799, 6.785], [7.317, 7.693, 6.262], [6.32, 3.353, 6.317], [8.267, 6.443, 12.008], [7.022, 3.046, 10.46], [10.498, 6.438, 8.706], [6.908, 6.108, 11.148], [9.202, 7.186, 10.908], [3.289, 8.769, 6.616], [4.272, 9.977, 7.134], [6.606, 8.405, 9.818], [0.613, 0.699, 12.326], [7.907, 7.493, 13.199], [1.027, 1.058, 5.996], [5.817, 3.019, 9.353], [3.034, 5.487, 8.182], [4.608, 2.148, 10.021], [7.544, 6.204, 6.905], [1.176, 8.019, 10.748], [8.376, 9.32, 8.145], [4.583, 1.194, 11.326], [7.12, 2.518, 12.006], [3.107, 3.1, 7.291], [0.102, 6.146, 7.126], [7.594, 2.522, 5.732], [7.888, 10.376, 5.865], [8.531, 1.703, 12.178], [9.104, 5.886, 6.598], [1.35, 9.315, 8.327], [1.751, 1.592, 11.581], [9.546, 0.108, 10.324], [0.607, 5.497, 11.032], [2.081, 4.222, 7.826], [1.308, 1.248, 7.602], [0.946, 4.78, 6.819], [2.177, 1.953, 5.218], [1.374, 3.126, 11.711], [8.712, 1.345, 7.925], [6.334, 9.748, 10.581], [7.343, 9.203, 6.865], [6.665, 4.953, 6.324], [6.988, 9.607, 14.535], [1.139, 9.95, 5.738], [4.801, 10.156, 10.876], [3.99, 5.456, 9.491], [8.544, 0.18, 9.049], [5.803, 9.532, 7.257], [6.145, 2.661, 7.795], [0.892, 7.412, 6.477], [7.179, 6.339, 8.483], [8.977, 5.216, 12.768], [1.392, 3.72, 9.202], [9.513, 0.462, 11.934], [2.012, 0.276, 8.713], [4.918, 3.121, 5.48], [3.146, 4.91, 10.761], [10.025, 1.533, 5.636], [1.758, 0.927, 10.125], [7.809, 9.095, 13.299], [5.255, 4.507, 9.234], [3.613, 2.255, 5.991], [4.74, 6.845, 9.724], [7.062, 9.66, 11.985], [2.03, 9.604, 23.933], [9.036, 7.932, 25.063], [0.297, 5.496, 23.455], [7.117, 6.26, 21.478], [9.069, 2.61, 22.885], [8.827, 8.572, 18.056], [9.046, 4.506, 23.961], [3.586, 5.235, 19.717], [5.574, 7.918, 21.39], [7.287, 6.687, 25.191], [5.503, 4.42, 19.87], [7.386, 1.013, 22.615], [5.534, 1.54, 24.638], [8.938, 9.814, 19.922], [9.512, 10.286, 16.948], [3.775, 6.188, 21.531], [3.816, 1.408, 19.016], [5.557, 1.775, 20.883], [3.777, 0.204, 24.47], [7.278, 0.204, 24.482], [5.534, 7.94, 25.057], [3.75, 8.797, 21.718], [3.802, 3.547, 22.453], [1.965, 1.545, 20.876], [8.721, 4.461, 20.404], [3.789, 9.126, 25.773], [7.385, 5.26, 15.433], [9.037, 1.536, 24.654], [0.319, 0.2, 20.573], [2.052, 2.55, 19.0], [3.8, 0.192, 20.724], [3.797, 5.499, 23.454], [10.339, 3.304, 18.497], [2.036, 1.54, 24.636], [0.302, 6.393, 21.563], [2.025, 7.033, 23.257], [5.515, 2.639, 18.908], [3.792, 0.986, 22.617], [9.199, 1.855, 20.747], [0.312, 8.939, 21.614], [2.03, 2.608, 22.807], [5.547, 4.513, 23.95], [5.811, 1.58, 12.302], [0.276, 0.202, 24.48], [5.527, 7.032, 23.251], [3.786, 6.685, 25.194], [2.005, 2.128, 16.93], [0.282, 9.122, 25.782], [2.126, 9.568, 19.981], [7.275, 0.31, 20.713], [7.276, 9.125, 25.782], [2.158, 4.085, 20.289], [2.046, 4.51, 23.952], [0.287, 6.681, 25.2], [7.3, 3.548, 22.474], [7.302, 5.496, 23.453], [0.292, 3.562, 22.462], [7.374, 1.679, 19.064], [7.505, 4.01, 18.278], [5.536, 9.605, 23.921], [2.068, 8.383, 18.116], [5.589, 9.779, 20.283], [7.153, 5.726, 19.46], [9.142, 7.82, 21.367], [5.544, 2.611, 22.842], [2.033, 7.936, 25.062], [2.446, 6.887, 19.429], [3.403, 8.926, 13.31], [0.196, 0.973, 22.607], [9.04, 7.029, 23.255], [9.03, 9.6, 23.936], [1.99, 7.71, 21.309], [8.803, 3.117, 19.289], [5.18, 7.985, 16.058], [8.8, 2.896, 15.163], [5.419, 2.481, 16.878], [0.267, 6.72, 15.569], [4.084, 8.89, 18.203], [5.432, 7.051, 19.47], [3.737, 2.536, 16.174], [8.691, 7.122, 19.553], [8.299, 4.314, 14.379], [0.639, 7.492, 14.041], [1.672, 6.851, 16.684], [7.115, 6.957, 17.721], [9.332, 9.714, 12.972], [3.585, 3.814, 18.141], [0.212, 8.464, 18.583], [7.377, 8.864, 21.715], [0.678, 0.948, 18.668], [5.695, 8.205, 17.709], [3.862, 1.045, 15.22], [1.484, 8.921, 12.635], [9.411, 7.579, 16.317], [0.599, 0.548, 16.654], [1.783, 9.704, 16.504], [10.223, 5.109, 15.216], [3.581, 3.804, 15.087], [0.44, 1.163, 15.092], [7.006, 3.618, 13.161], [4.818, 9.672, 14.58]]}, "structure_after_r2SCAN": {"cell_angstrom": [10.5, 10.5, 31.0], "elements": "Si O Si O O O O Si Si Si O Si Si O O O O O Si O O O Si Si O O Si O O Si Si O Si O O O O O Si O O Si O O O O O Si Si O O O O Si Si O O O O O O Si Si O O O O Si O Si O O O Hf Hf O Hf Hf O Hf Hf O O O O O O O O O Hf Hf Hf O O O O O O O Hf Hf Hf Hf O O O O Hf O O O Hf O O Hf O O O O O Hf O O O O O Hf O O O O Hf O Hf Hf Hf Hf O O O O O Hf Mo O O O Mo O O Mo O Mo O O O O O O O O Mo O Gd O Mo O O O O O Gd", "tags": "11111001000011011001110101010110000100111000010100101100000111001011101122211121121121111122211112121112121211111212221211212212111211111211122111111111111111111111111111111", "positions_angstrom": [[6.367, 6.817, 9.795], [7.07, 8.459, 18.284], [1.586, 4.312, 10.683], [3.218, 1.312, 12.215], [7.044, 0.422, 9.686], [4.228, 0.771, 6.165], [3.615, 0.023, 8.519], [0.157, 6.856, 10.3], [8.544, 1.323, 6.281], [1.654, 8.799, 6.785], [7.317, 7.693, 6.262], [6.32, 3.353, 6.317], [8.243, 6.491, 12.018], [7.034, 3.048, 10.439], [10.498, 6.438, 8.706], [6.907, 6.102, 11.154], [9.188, 7.216, 10.912], [3.289, 8.769, 6.616], [4.272, 9.977, 7.134], [6.587, 8.396, 9.843], [0.617, 0.656, 12.35], [7.832, 7.534, 13.206], [1.027, 1.058, 5.996], [5.807, 3.006, 9.356], [3.034, 5.487, 8.182], [4.608, 2.127, 10.033], [7.544, 6.204, 6.905], [1.175, 7.947, 10.888], [8.376, 9.32, 8.145], [4.59, 1.192, 11.36], [7.153, 2.506, 11.978], [3.107, 3.1, 7.291], [0.102, 6.146, 7.126], [7.594, 2.522, 5.732], [7.888, 10.376, 5.865], [8.563, 1.69, 12.126], [9.104, 5.886, 6.598], [1.35, 9.315, 8.327], [1.754, 1.552, 11.597], [9.549, 0.072, 10.32], [0.523, 5.431, 11.008], [2.081, 4.222, 7.826], [1.308, 1.248, 7.602], [0.946, 4.78, 6.819], [2.177, 1.953, 5.218], [1.353, 3.088, 11.708], [8.712, 1.345, 7.925], [6.331, 9.759, 10.575], [7.343, 9.203, 6.865], [6.665, 4.953, 6.324], [6.934, 9.713, 14.506], [1.139, 9.95, 5.738], [4.804, 10.149, 10.918], [3.967, 5.452, 9.511], [8.544, 0.18, 9.049], [5.803, 9.532, 7.257], [6.145, 2.661, 7.795], [0.892, 7.412, 6.477], [7.179, 6.339, 8.483], [9.025, 5.317, 12.788], [1.396, 3.696, 9.194], [9.519, 0.424, 11.929], [2.012, 0.276, 8.713], [4.918, 3.121, 5.48], [3.09, 4.932, 10.775], [10.025, 1.533, 5.636], [1.76, 0.906, 10.136], [7.767, 9.143, 13.298], [5.226, 4.491, 9.262], [3.613, 2.255, 5.991], [4.73, 6.833, 9.747], [7.133, 9.722, 11.94], [2.193, 9.061, 24.49], [9.199, 7.389, 25.621], [0.46, 4.953, 24.012], [7.414, 5.753, 22.078], [9.228, 2.08, 23.468], [9.132, 8.373, 18.686], [9.208, 3.963, 24.518], [3.813, 4.757, 20.292], [5.781, 7.421, 21.942], [7.449, 6.144, 25.749], [5.647, 3.82, 20.583], [7.545, 0.492, 23.196], [5.697, 0.997, 25.195], [9.148, 9.419, 20.443], [9.779, 9.992, 17.556], [3.841, 5.618, 22.121], [3.989, 0.86, 19.601], [5.721, 1.223, 21.481], [3.94, -0.338, 25.028], [7.441, -0.339, 25.039], [5.696, 7.398, 25.614], [3.912, 8.261, 22.275], [3.967, 3.0, 23.056], [2.168, 1.02, 21.494], [8.919, 3.994, 20.912], [3.951, 8.584, 26.331], [7.662, 4.908, 15.592], [9.199, 0.993, 25.211], [0.523, -0.314, 21.168], [2.274, 2.03, 19.61], [3.979, -0.33, 21.33], [3.959, 4.956, 24.011], [10.436, 2.75, 19.001], [2.198, 0.997, 25.193], [0.434, 5.828, 22.096], [2.188, 6.49, 23.814], [5.724, 2.092, 19.522], [3.969, 0.451, 23.207], [9.374, 1.368, 21.35], [0.445, 8.355, 22.073], [2.204, 2.079, 23.402], [5.71, 3.97, 24.508], [5.831, 1.612, 12.296], [0.438, -0.341, 25.038], [5.69, 6.49, 23.808], [3.949, 6.142, 25.752], [2.144, 1.782, 17.507], [0.445, 8.579, 26.339], [2.363, 9.03, 20.477], [7.424, -0.232, 21.309], [7.438, 8.582, 26.339], [2.371, 3.577, 20.834], [2.208, 3.967, 24.509], [0.45, 6.138, 25.758], [7.467, 3.021, 23.04], [7.464, 4.954, 24.01], [0.46, 3.016, 23.054], [7.53, 1.052, 19.656], [7.551, 3.357, 18.929], [5.698, 9.062, 24.479], [2.236, 7.833, 18.679], [5.739, 9.258, 20.842], [7.198, 5.139, 20.064], [9.279, 7.128, 21.834], [5.716, 2.082, 23.428], [2.195, 7.393, 25.619], [2.595, 6.351, 19.996], [3.356, 8.921, 13.499], [0.363, 0.414, 23.171], [9.202, 6.486, 23.813], [9.193, 9.057, 24.493], [2.167, 7.167, 21.866], [8.958, 2.567, 19.889], [5.678, 7.539, 15.993], [9.271, 2.751, 14.81], [5.626, 1.882, 17.496], [0.271, 6.655, 15.951], [4.244, 7.773, 18.24], [5.589, 6.438, 20.228], [3.973, 2.198, 16.807], [8.537, 6.726, 19.91], [8.515, 4.201, 14.311], [0.573, 7.781, 14.64], [1.689, 6.564, 17.042], [6.468, 5.58, 18.022], [9.319, 9.711, 13.016], [3.841, 3.278, 18.735], [0.391, 7.79, 19.223], [7.616, 8.351, 22.226], [0.929, 0.466, 19.304], [5.863, 7.258, 17.709], [3.935, 0.783, 15.729], [1.399, 8.842, 12.866], [9.384, 7.23, 16.916], [0.906, 0.202, 17.189], [2.036, 9.325, 17.197], [10.346, 5.152, 15.202], [4.024, 3.555, 15.804], [0.738, 0.607, 15.555], [7.13, 3.593, 13.158], [4.805, 9.407, 14.895]]}, "run_times": ["melt and quench of 2 cells with the learned potential PET-MAD, 64 runs (173 atoms): 2,677 to 6,083 s each on 4 vCPUs (AMD EPYC, Intel Xeon).", "r²SCAN relaxation in VASP, 128 runs (173 atoms): 1,698 to 10,120 s each on 16 vCPUs (AMD EPYC, Intel Xeon).", "HSE06 single point in VASP, 4 runs (173 atoms): 1,449 to 2,208 s each on 16 vCPUs (AMD EPYC, Intel Xeon)."]}